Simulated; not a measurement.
{"formula": "Sc4Mg3Ga", "space_group": "P4/mmm", "property": "magnetic ground state among collinear orders", "method": {"name": "r²SCAN", "program": "dft", "known_error": "On metals with no moment on V to Ni or in an f shell in our tests, it told rightly whether a magnet has a net moment or is an antiferromagnet in 4 of 7, gave moments to 7 of 18 that have no magnetic order, and made weak magnets' moments several times too large. Its competing phases and elements may have used any of our builds. Put on one zero, their energies agreed within 0.13 meV per atom in nine of ten, but about one magnetic run in fifty ended in another state."}, "notes": ["The moments are spins alone, and a site's is that within a sphere whose radius is about 0.4 of its atom's shortest bond.", "A label such as Sc1 counts that element's sites, in the structure's order.", "The polarisation is averaged over about 0.1 eV."], "caution": "Some of these results are doubtful; see the notes after them.", "values": {"magnetic_order": "ferromagnetic", "kind_of_order_is_decided_in_this_method": false, "net_moment_μB_per_formula_unit": 0.8, "magnetisation_T": 0.053, "site_moments_μB": {"Sc1": 0.22, "Sc2": [0.12, -0.12]}, "spin_polarisation_at_fermi_level_percent": 11, "list_of_orders": [{"order": "spins opposed in none of the Sc1–Sc1 pairs at 3.49 Å, all at 3.83 Å and none at 10.63 Å", "energy_meV_per_magnetic_atom": -1.0}, {"order": "parallel spins", "energy_meV_per_magnetic_atom": -0.8}, {"order": "spins opposed in none of the Sc1–Sc1 pairs at 3.49 Å, all at 3.83 Å and all at 10.63 Å", "energy_meV_per_magnetic_atom": -0.5}, {"order": "spins opposed in none of the Sc1–Sc1 pairs at 3.49 Å, none at 3.83 Å and all at 10.63 Å", "energy_meV_per_magnetic_atom": 0.4}]}, "structure": {"cell": {"a": 3.488, "c": 14.463}, "sites": [["Sc", "2g", 0, 0, 0.1324], ["Sc", "2g", 0, 0, 0.3905], ["Mg", "1c", 0.5, 0.5, 0], ["Mg", "2h", 0.5, 0.5, 0.2595], ["Ga", "1d", 0.5, 0.5, 0.5]], "relaxed_in": "r²SCAN", "starting_structure": "a calculated one from the Alexandria database"}, "ground_state": {"method": "r²SCAN", "program": "dft", "energy_above_hull_meV_per_atom": 27}, "notes_on_the_results": {"notes": ["By their coarse meshes of k-points, the list's energies can be several meV off.", "The magnetic order is undecided, since the lowest states are too close to rank with confidence. One of them has opposed spins and no net moment, and the values are for another. DFT often gives a metal weak moments that the real one lacks, so this one's may not be real.", "This is the lowest state found from 14 collinear starts. The list's distances and energies, per magnetic atom, are from rougher runs with fewer k-points, on the structure relaxed from parallel spins. With the full k-points, and relaxed only where that promised a gain, the best other state lies 0.1 meV per magnetic atom higher. The list leaves out further states, from +3.0 up. The atoms that count as magnetic here are 3/4 of the Sc."]}}